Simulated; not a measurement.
{"material": "amorphous Hf₀.₇Al₀.₃O₁.₈₅ on monolayer WSe₂", "family": "amorphous insulators on monolayer channels", "design": {"channel": "WSe2", "host": "Hf", "guest": "Al", "share": 0.3, "nitrogen": 0}, "what": "one cell of amorphous Hf₀.₇Al₀.₃O₁.₈₅", "formula": "Al12Hf28O74", "method": "Quenched from the melt with the learned potential PET-MAD, which also gave the vibrations, and relaxed with its cell in r²SCAN (our DFT code). The gap with vibrations is from one snapshot, so its difference from the gap at rest is noisy. A gap is at Γ. It passes over one filled level for every 20 anions, and up to as many empty ones that are spread over fewer than ten atoms. The optical permittivity is from r²SCAN in VASP.", "check_against_measurements": {"summary": "This method failed its check, against 20 barriers for holes by photoemission on MoS₂ and WS₂ of one or more layers. A change of insulator was 1.31 eV off (root mean square), where 0.5 was allowed and predicting no change gives 1.28. The values were 1.0 eV off, and the worst, one each of TiO₂ and ZnO, 2.5 eV. Three changes of channel on silica were 0.95 eV off, against 0.57. Six conduction edges by internal photoemission were from 0.4 eV too low to 1.4 eV too high. These figures are from before hydrogen was tethered to the anions in the melt. The channel's gap, which the barrier for electrons subtracts, is unchecked, as are the density, the permittivity and the bonds.", "properties": {}}, "caveats": ["By our own rule, a cell is partly crystallised if its cations' strongest Bragg peak is over half a perfect crystal's. Glassy ones have 0.15 to 0.4 of it, and some lie between.", "The hybrid's gaps of these glasses can miss those of real films by about 2 eV either way. Silica's is 9.9 eV against a measured 8.9 (Afanas'ev and Stesmans, 2000)."], "quench_ps": 13.8, "partly_crystallised": false, "density_g_cm3": 7.669, "optical_permittivity_zz": 3.78, "gap_ev": {"r2scan": 4.634, "hse06": 5.72, "dielectric_dependent_pbe0": 6.613, "dielectric_dependent_pbe0_with_vibrations": 6.47}, "cations": {"Al": {"anions_around": 4.417, "median_bond_angstrom": 1.786}, "Hf": {"anions_around": 6.464, "median_bond_angstrom": 2.116}}, "largest_force_left_ev_angstrom": 0.033, "structure_from_learned_potential": {"lattice_angstrom": [[11.24, 0.0, 0.0], [0.0, 11.24, 0.0], [0.0, 0.0, 11.24]], "sites_fractional": [["Hf", 0.3424, 0.5112, 0.5852], ["Al", 0.7046, 0.6798, 0.3556], ["Al", 0.3746, 0.3739, 0.1597], ["Al", 0.6074, 0.3258, 0.0662], ["Hf", 0.5341, 0.8938, 0.3337], ["O", 0.3777, 0.4923, 0.781], ["O", 0.0311, 0.5486, 0.8002], ["O", 0.6777, 0.6547, 0.1221], ["Hf", 0.9499, 0.0534, 0.4795], ["O", 0.2741, 0.8138, 0.4341], ["O", 0.5543, 0.8799, 0.506], ["O", 0.348, 0.0586, 0.3923], ["Hf", 0.5325, 0.5857, 0.1971], ["O", 0.7945, 0.1006, 0.5723], ["O", 0.3603, 0.5222, 0.2303], ["O", 0.3231, 0.2781, 0.2929], ["O", 0.6896, 0.82, 0.2782], ["O", 0.0334, 0.6777, 0.4928], ["O", 0.4736, 0.246, 0.1247], ["Al", 0.7206, 0.5767, 0.9803], ["O", 0.1037, 0.2881, 0.8483], ["Hf", 0.2919, 0.67, 0.3143], ["Al", 0.3049, 0.9129, 0.0888], ["Hf", 0.9456, 0.3826, 0.8484], ["O", 0.8781, 0.6064, 0.627], ["O", 0.1717, 0.9789, 0.2395], ["Hf", 0.3677, 0.0064, 0.7828], ["O", 0.926, 0.3877, 0.6676], ["O", 0.1869, 0.4142, 0.6707], ["Al", 0.8626, 0.358, 0.1227], ["O", 0.798, 0.7205, 0.9564], ["Hf", 0.3907, 0.2082, 0.4973], ["Hf", 0.7557, 0.4631, 0.6434], ["O", 0.7406, 0.4284, 0.0492], ["O", 0.8587, 0.6785, 0.3562], ["O", 0.4765, 0.7191, 0.3068], ["O", 0.6868, 0.2899, 0.23], ["Hf", 0.7284, 0.1095, 0.1985], ["O", 0.2265, 0.8904, 0.7156], ["Hf", 0.1647, 0.2191, 0.6796], ["O", 0.5665, 0.6122, 0.922], ["Hf", 0.8499, 0.0892, 0.9551], ["O", 0.4062, 0.9148, 0.9562], ["Hf", 0.4564, 0.7602, 0.8964], ["Hf", 0.05, 0.516, 0.5987], ["O", 0.9867, 0.3966, 0.0297], ["O", 0.7067, 0.6858, 0.5098], ["O", 0.5082, 0.4475, 0.0973], ["O", 0.9779, 0.8751, 0.1494], ["Hf", 0.0165, 0.0606, 0.1971], ["Hf", 0.0956, 0.9132, 0.8438], ["O", 0.748, 0.793, 0.7248], ["O", 0.2567, 0.3551, 0.0471], ["O", 0.7764, 0.972, 0.0791], ["O", 0.8042, 0.5208, 0.8397], ["O", 0.6719, 0.1783, 0.0195], ["Hf", 0.1761, 0.1889, 0.9979], ["O", 0.0225, 0.761, 0.9169], ["O", 0.323, 0.1273, 0.6452], ["O", 0.5743, 0.0625, 0.2716], ["O", 0.56, 0.1681, 0.4982], ["O", 0.8566, 0.0449, 0.3075], ["O", 0.029, 0.0772, 0.0073], ["O", 0.2098, 0.082, 0.8409], ["O", 0.9429, 0.6471, 0.139], ["O", 0.0045, 0.8113, 0.7], ["O", 0.7199, 0.043, 0.8174], ["O", 0.0336, 0.1616, 0.3634], ["Hf", 0.1518, 0.7958, 0.5787], ["Hf", 0.2154, 0.5586, 0.8312], ["Hf", 0.1044, 0.7423, 0.088], ["O", 0.1175, 0.2152, 0.1692], ["O", 0.0314, 0.4359, 0.4406], ["O", 0.4328, 0.375, 0.5346], ["O", 0.9341, 0.9914, 0.8227], ["O", 0.1758, 0.8897, 0.0003], ["O", 0.1945, 0.6364, 0.6634], ["Al", 0.1284, 0.4442, 0.0799], ["Hf", 0.8222, 0.7876, 0.1273], ["Hf", 0.3996, 0.1172, 0.2175], ["Hf", 0.8154, 0.953, 0.6945], ["O", 0.837, 0.2465, 0.8708], ["O", 0.4836, 0.1273, 0.8148], ["O", 0.2891, 0.7545, 0.1364], ["O", 0.8716, 0.4326, 0.262], ["O", 0.609, 0.5431, 0.6983], ["O", 0.16, 0.5758, 0.0058], ["O", 0.4853, 0.8474, 0.7491], ["O", 0.5713, 0.3601, 0.8997], ["O", 0.0303, 0.1288, 0.624], ["O", 0.8704, 0.8876, 0.5256], ["Hf", 0.9977, 0.5713, 0.31], ["Al", 0.6926, 0.2199, 0.5509], ["Al", 0.8743, 0.7276, 0.5135], ["Hf", 0.577, 0.7479, 0.6181], ["O", 0.8774, 0.1962, 0.1231], ["O", 0.7406, 0.3618, 0.4822], ["O", 0.4403, 0.6555, 0.5728], ["O", 0.6446, 0.5328, 0.3256], ["O", 0.1219, 0.6913, 0.267], ["O", 0.6819, 0.2975, 0.6887], ["O", 0.1013, 0.9481, 0.48], ["Al", 0.7341, 0.3997, 0.3306], ["Al", 0.5278, 0.4892, 0.824], ["O", 0.1167, 0.4511, 0.2321], ["O", 0.3021, 0.7042, 0.8695], ["Al", 0.2266, 0.9565, 0.382], ["Hf", 0.1387, 0.3047, 0.3424], ["Hf", 0.8986, 0.6888, 0.8067], ["Hf", 0.6352, 0.2041, 0.837], ["O", 0.2463, 0.5533, 0.4436], ["O", 0.3013, 0.0843, 0.0711], ["O", 0.4106, 0.9334, 0.2058], ["O", 0.2074, 0.2609, 0.5026]]}, "structure_after_r2scan": {"lattice_angstrom": [[11.328, 0.067, -0.228], [0.067, 10.951, 0.174], [-0.228, 0.174, 11.362]], "sites_fractional": [["Hf", 0.3486, 0.5056, 0.6082], ["Al", 0.7232, 0.6721, 0.3843], ["Al", 0.376, 0.3843, 0.1497], ["Al", 0.6042, 0.3308, 0.063], ["Hf", 0.5338, 0.8827, 0.335], ["O", 0.3673, 0.4659, 0.7947], ["O", 0.0335, 0.5423, 0.8085], ["O", 0.5854, 0.7329, 0.083], ["Hf", 0.9602, 0.048, 0.4762], ["O", 0.2973, 0.8212, 0.4162], ["O", 0.5636, 0.8634, 0.5071], ["O", 0.3461, 0.0629, 0.3838], ["Hf", 0.535, 0.6021, 0.1948], ["O", 0.8057, 0.1061, 0.5701], ["O", 0.3683, 0.526, 0.229], ["O", 0.3213, 0.2843, 0.2784], ["O", 0.6922, 0.7985, 0.2846], ["O", 0.0688, 0.6872, 0.5211], ["O", 0.4714, 0.2537, 0.1178], ["Al", 0.7214, 0.558, 0.9454], ["O", 0.1037, 0.2856, 0.8372], ["Hf", 0.2884, 0.6677, 0.3075], ["Al", 0.3009, 0.9179, 0.0865], ["Hf", 0.9461, 0.3744, 0.8339], ["O", 0.8847, 0.6145, 0.6305], ["O", 0.162, 0.9752, 0.2327], ["Hf", 0.3751, 0.996, 0.7908], ["O", 0.9213, 0.3901, 0.6586], ["O", 0.1921, 0.3975, 0.655], ["Al", 0.8668, 0.3585, 0.1144], ["O", 0.7946, 0.7, 0.9622], ["Hf", 0.3946, 0.1981, 0.5015], ["Hf", 0.7426, 0.4792, 0.6274], ["O", 0.7401, 0.437, 0.0497], ["O", 0.8747, 0.6692, 0.4062], ["O", 0.4717, 0.7102, 0.3178], ["O", 0.683, 0.2911, 0.2244], ["Hf", 0.7235, 0.1081, 0.1928], ["O", 0.2301, 0.8759, 0.718], ["Hf", 0.1735, 0.2069, 0.6746], ["O", 0.581, 0.608, 0.8897], ["Hf", 0.8477, 0.0835, 0.9533], ["O", 0.3971, 0.9178, 0.9595], ["Hf", 0.4831, 0.7622, 0.9293], ["Hf", 0.0562, 0.512, 0.6062], ["O", 0.9824, 0.4002, 0.0203], ["O", 0.6743, 0.6326, 0.5228], ["O", 0.5093, 0.4638, 0.0903], ["O", 0.9573, 0.884, 0.1292], ["Hf", 0.0125, 0.0701, 0.1935], ["Hf", 0.0952, 0.9137, 0.831], ["O", 0.7394, 0.7902, 0.7223], ["O", 0.2514, 0.375, 0.0321], ["O", 0.7549, 0.9705, 0.0733], ["O", 0.7965, 0.5132, 0.8173], ["O", 0.6675, 0.1802, 0.0172], ["Hf", 0.1706, 0.1925, 0.9915], ["O", 0.0177, 0.7653, 0.9141], ["O", 0.3298, 0.1123, 0.6435], ["O", 0.5781, 0.0572, 0.2738], ["O", 0.5642, 0.1625, 0.5035], ["O", 0.8593, 0.0424, 0.2996], ["O", 0.0275, 0.0891, 0.0058], ["O", 0.2103, 0.0797, 0.8354], ["O", 0.9153, 0.6537, 0.1629], ["O", 0.9727, 0.8187, 0.6995], ["O", 0.7216, 0.0415, 0.8134], ["O", 0.0368, 0.1607, 0.3553], ["Hf", 0.2245, 0.7672, 0.5739], ["Hf", 0.2239, 0.5526, 0.8627], ["Hf", 0.0939, 0.7566, 0.0923], ["O", 0.1132, 0.2325, 0.1603], ["O", 0.0455, 0.4402, 0.4438], ["O", 0.4229, 0.372, 0.5333], ["O", 0.9355, 0.0001, 0.8221], ["O", 0.17, 0.8949, 0.9941], ["O", 0.2026, 0.6205, 0.694], ["Al", 0.1194, 0.4448, 0.086], ["Hf", 0.8012, 0.7917, 0.1211], ["Hf", 0.4044, 0.1211, 0.2161], ["Hf", 0.8181, 0.9533, 0.6908], ["O", 0.8313, 0.2466, 0.8734], ["O", 0.4822, 0.1293, 0.8168], ["O", 0.2744, 0.7632, 0.1446], ["O", 0.8841, 0.4167, 0.2591], ["O", 0.572, 0.5287, 0.6811], ["O", 0.1422, 0.5891, 0.0217], ["O", 0.4974, 0.8486, 0.7692], ["O", 0.5773, 0.3618, 0.9003], ["O", 0.0383, 0.1155, 0.6237], ["O", 0.8658, 0.8935, 0.5179], ["Hf", 0.9931, 0.5732, 0.3127], ["Al", 0.6971, 0.2227, 0.5495], ["Al", 0.9274, 0.7475, 0.5433], ["Hf", 0.5709, 0.7396, 0.6347], ["O", 0.8723, 0.1946, 0.1176], ["O", 0.7391, 0.3654, 0.4735], ["O", 0.4005, 0.6912, 0.6116], ["O", 0.6756, 0.545, 0.2973], ["O", 0.1118, 0.6995, 0.2739], ["O", 0.6799, 0.3023, 0.6823], ["O", 0.1118, 0.939, 0.4784], ["Al", 0.7439, 0.3972, 0.3207], ["Al", 0.5176, 0.4836, 0.8197], ["O", 0.1232, 0.4633, 0.236], ["O", 0.338, 0.6736, 0.9112], ["Al", 0.2233, 0.9597, 0.3751], ["Hf", 0.1441, 0.3049, 0.3394], ["Hf", 0.899, 0.6847, 0.8073], ["Hf", 0.6345, 0.2049, 0.8318], ["O", 0.2602, 0.5814, 0.4663], ["O", 0.2967, 0.0903, 0.0739], ["O", 0.411, 0.9335, 0.2045], ["O", 0.2114, 0.2446, 0.4949]]}, "run_times": ["r²SCAN and HSE06 on the channel in our DFT code, 2 runs (3 to 12 atoms): 24 to 45 s each on 16 vCPUs (AMD EPYC, Intel Xeon).", "melt, quench and vibrations of the glass with PET-MAD, 6 runs (114 atoms): 2,317 to 2,909 s each on 4 vCPUs (AMD EPYC).", "r²SCAN relaxation of the glass in our DFT code, 6 runs (114 atoms): 196 to 564 s each on 16 vCPUs (AMD EPYC, Intel Xeon).", "levels of the glass in our DFT code, once with HSE06 and twice with dielectric-dependent PBE0, 6 runs (114 atoms): 466 to 752 s each on 16 vCPUs (AMD EPYC).", "melt and quench of the film with PET-MAD, 16 runs (143 atoms): 2,256 to 2,747 s each on 4 vCPUs (AMD EPYC).", "relaxation of the sheet on the film with PET-MAD and D3, 16 runs (179 atoms): 626 to 831 s each on 4 vCPUs (AMD EPYC).", "r²SCAN+rVV10 relaxation of the stack in our DFT code, 16 runs (179 atoms): 113 to 204 s each on 16 vCPUs (AMD EPYC, Intel Xeon)."]}